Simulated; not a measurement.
{"title": "an adsorbed RuO₂ taking F from the terrace, and leaving as RuO₂F, on Ru(0001) with 4 F on the cell's terrace", "sort": "a metal adatom's uptake of a ligand, and its desorption", "process": "chemical etching, by neutral molecules or atoms in a vacuum, with no ions, light or solvent", "equation": "*RuO₂ + *F → RuO₂F(g)", "notation": "A star marks an atom or group that is bound to the metal, and (g) one molecule in the gas. The adatom is written with every ligand that touches it, whether or not that also touches the terrace.", "surface": "Ru(0001), with one Ru adatom as *RuO₂, and 4 further F on the terrace in each cell (4.0 per nm²). A learned potential relaxed 240 arrangements, and DFT 3 of the lowest that have just those ligands on the adatom, a further F near it and a whole terrace. The lowest that kept those ligands and the terrace in DFT began the search for paths. But the energies count from a form that r²SCAN+rVV10 puts about 0.13 eV lower. It came from a later check, which compared the minima that DFT had already met with any new ones that a learned potential proposed and DFT relaxed, with the further F at any distance. Another may be lower still.", "series": [{"series": "A metal's adatom takes a ligand from the terrace and desorbs (the element that it takes: F; the atoms of that element that it already has: 0; its other ligands, which are O atoms: 2; the atoms of that element on the cell's terrace: 4)", "what_changes": "the metal and its face", "here": "Ru on Ru(0001)"}, {"series": "A metal's adatom takes a ligand from the terrace and desorbs (the metal and its face: Ru on Ru(0001); the atoms of that element that it already has: 0; its other ligands, which are O atoms: 2; the atoms of that element on the cell's terrace: 4)", "what_changes": "the element that it takes", "here": "F"}, {"series": "A metal's adatom takes a ligand from the terrace and desorbs (the metal and its face: Ru on Ru(0001); the element that it takes: F; its other ligands, which are O atoms: 2; the atoms of that element on the cell's terrace: 4)", "what_changes": "the atoms of that element that it already has", "here": 0}, {"series": "A metal's adatom takes a ligand from the terrace and desorbs (the metal and its face: Ru on Ru(0001); the element that it takes: F; the atoms of that element that it already has: 0; the atoms of that element on the cell's terrace: 4)", "what_changes": "its other ligands, which are O atoms", "here": 2}, {"series": "A metal's adatom takes a ligand from the terrace and desorbs (the metal and its face: Ru on Ru(0001); the element that it takes: F; the atoms of that element that it already has: 0; its other ligands, which are O atoms: 2)", "what_changes": "the atoms of that element on the cell's terrace", "here": 4}], "method": {"slab": "The slab was cut from the bulk crystal, with 4 atomic layers. The lowest 2 are held at the bulk's places. For this record DFT relaxed all but the 32 held atoms of the slab's 71 (Ru₆₅O₂F₄), in a periodic cell of 10.79 by 10.79 Å at 120° (1.01 nm²) that is 22.5 Å high.", "dft": "Plane-wave PAW DFT, with a cutoff of 570 eV (around which the plane waves fade out), a 3×3 mesh of k-points shifted from Γ by 0.5 and 0.5 of a step, Gaussian smearing of 0.2 eV and a dipole correction. Each gas is one molecule in a box, at the same cutoff. Structures were converged on r²SCAN+rVV10's own forces, to 0.03 eV/Å unless a doubt says otherwise, by our optimiser, in which a learned potential only chooses the next point. Each energy is then a single point with a search for lower electronic states, magnetic ones included. The values in rev-vdW-DF2 and RPBE are such single points on r²SCAN+rVV10's structures, and not those methods' own minima or saddles. RPBE has no dispersion term, so can put a state that dispersion binds, as it does a large adsorbed molecule, far too high.", "search": "Paths were searched with the potential PET-MAD (PET-MAD-S 1.6, learned from r²SCAN without spin), with D3(BJ) added. From 2 choices of reacting atoms it relaxed 391 poses with the bonds half made, tried to climb from 36 of them to saddles, and drove the bonds from 40 other starts, and found 53 paths, repeats included. The choices were of these sorts: with F pulled along the terrace; with F pulled off the terrace. 7 of the lowest paths were then tried in DFT. The record gives the lowest, preferring those without side reactions. Each saddle has a negative curvature in DFT, and was followed down on both sides. A lower path, or another reaction altogether, may exist. Beside those counts, a second search from 64 new starts, with another learned potential, offered DFT two further paths. The path that is given came from it.", "zero_point_terms": "They are harmonic, from the vibrations of 9 atoms at and around the reacting bonds, with all the others held.", "warnings": "The optimiser's points go through the program's interface for dynamics, which can warn of a trajectory's energy whenever the search jumps to an unrelated structure. A real change of electronic state at a given structure shows against its single point, and is then listed as a doubt."}, "known_errors": ["This sort of step hasn't been checked against measurements. In a related check of 14 measured bonds of H, O, Cl and I atoms to metals, r²SCAN+rVV10 overbound by a mean 12% (28% in the four with a halogen), where RPBE erred by 5%.", "In 25 such steps whose site and path were searched again, from other seeds and harder, the barrier moved by a mean 0.09 eV (16%). It fell by 0.1 to 0.2 eV in four, and rose by 0.1 to 0.5 eV in six. ", "Energies are electronic ones, extrapolated to no smearing, with no zero-point, thermal or entropy terms and no spin–orbit coupling. They hold for this slab and coverage, and the slab's size wasn't varied for this case.", "The adatom stands for one that a step edge, an ion or earlier etching has supplied, and the cost of making it isn't included. Real metals often etch through a thicker reacted layer, or as dimers and trimers, which weren't calculated."], "doubts": ["The leaving molecule has an open shell, for which semilocal DFT without spin–orbit coupling is less sure. That bears only on the energies to the gas.", "Some of these results are doubtful; see the notes after them."], "reacting_bonds": {"mechanism_searched": "The adatom binds one more F, which may also stay bound to the terrace. The path ends at the adsorbed RuO₂F, if that has a minimum, and the desorption is then given only as an energy.", "bonds_to_form": ["Ru65–F68"], "bonds_free_to_break_or_stay": ["Ru51–F68", "Ru52–F68"]}, "outcome": "One saddle was found on the path. The path's end lies 0.12 eV above the saddle, so the whole step needs more than its barrier. The step's largest rise is from the surface before the step to the products apart. The barrier counts from before a move of 2.6 Å to the path's start, whose own saddle wasn't located. At the path's end the new ligand is on 1 terrace atom.", "values": [{"quantity": "barrier, for a part of the step", "definition": "The energy of the saddle less that of the surface before the step. The path itself starts 0.07 eV above the latter, and no barrier between those two was calculated.", "eV": {"r²SCAN+rVV10": 0.36, "rev-vdW-DF2": 0.36, "RPBE": 0.38}, "agreement": "The slab's 2 methods with dispersion span 0.00 eV, or 0% of r²SCAN+rVV10's value.", "zero_point_term_to_add_eV": {"r²SCAN+rVV10": -0.01}}, {"quantity": "largest rise", "definition": "Each method's own largest rise from one state to a later one, between the reactants and the products, among the states that it calculated. In r²SCAN+rVV10 it's from the surface before the step to the products apart.", "eV": {"r²SCAN+rVV10": 4.8, "rev-vdW-DF2": 4.33, "RPBE": 2.67}, "agreement": "The slab's 2 methods with dispersion span 0.47 eV, or 10% of r²SCAN+rVV10's value.", "zero_point_term_to_add_eV": {"r²SCAN+rVV10": -0.02}}, {"quantity": "reaction energy", "definition": "The energy of the products apart less that of the surface before the step. It's negative where the step releases energy. The surface after is the lowest of 3 relaxed forms.", "eV": {"r²SCAN+rVV10": 4.8, "rev-vdW-DF2": 4.33, "RPBE": 2.67}, "agreement": "The slab's 2 methods with dispersion agree on the sign, and span 0.47 eV, or 10% of r²SCAN+rVV10's value. RPBE, without dispersion, has the same sign as r²SCAN+rVV10.", "zero_point_term_to_add_eV": {"r²SCAN+rVV10": -0.02}}, {"quantity": "reaction energy before anything leaves", "definition": "The energy of the path's end less that of the surface before the step. The path's end may not be the adsorbed product's lowest form.", "eV": {"r²SCAN+rVV10": 0.48, "rev-vdW-DF2": 0.52, "RPBE": 0.56}, "agreement": "The slab's 2 methods with dispersion agree on the sign, and span 0.04 eV, or 8% of r²SCAN+rVV10's value. RPBE, without dispersion, has the same sign as r²SCAN+rVV10.", "zero_point_term_to_add_eV": {"r²SCAN+rVV10": 0.0}}, {"quantity": "desorption energy of what leaves", "definition": "The energy of the products apart less that of the path's end. It includes the surface's relaxation afterwards, and no barrier to it was searched for. The path's end may not be the adsorbed product's lowest form.", "eV": {"r²SCAN+rVV10": 4.33, "rev-vdW-DF2": 3.81, "RPBE": 2.11}, "agreement": "The slab's 2 methods with dispersion agree on the sign, and span 0.52 eV, or 12% of r²SCAN+rVV10's value. RPBE, without dispersion, has the same sign as r²SCAN+rVV10.", "zero_point_term_to_add_eV": {"r²SCAN+rVV10": -0.03}}, {"quantity": "reaction energy to the lowest adsorbed product found", "definition": "The energy of the lowest adsorbed product of a separate search, to which no path was calculated, less that of the surface before the step. In it the adatom is on 3 terrace atoms, and has F at 1.87 Å (clear of the terrace), O at 2.05 Å (on 2 terrace atoms) and O at 2.05 Å (on 2 terrace atoms).", "eV": {"r²SCAN+rVV10": -0.16, "rev-vdW-DF2": -0.23, "RPBE": -0.4}, "agreement": "The slab's 2 methods with dispersion agree on the sign, and span 0.07 eV, or 44% of r²SCAN+rVV10's value. RPBE, without dispersion, has the same sign as r²SCAN+rVV10."}, {"quantity": "desorption energy from the lowest adsorbed product found", "definition": "The energy of the products apart less that of this adsorbed product. No barrier to it was searched for.", "eV": {"r²SCAN+rVV10": 4.97, "rev-vdW-DF2": 4.55, "RPBE": 3.07}, "agreement": "The slab's 2 methods with dispersion agree on the sign, and span 0.42 eV, or 8% of r²SCAN+rVV10's value. RPBE, without dispersion, has the same sign as r²SCAN+rVV10."}], "notes": ["Where two minima follow each other on the path, the saddle between them wasn't located. They can differ in conformation or in bonding.", "In the surface after the step the other adsorbed F atoms are in the lowest arrangement that was relaxed for this record, so the energies to the gas include their rearranging.", "No rate is given, since the barrier or the vibrations that were calculated don't support one."], "states": {"about": "All of these are r²SCAN+rVV10's, unless a key names another method. An atom's number is its place in the cell, and a bonded neighbour is any atom within about 1.3 times the sum of the covalent radii, which at a saddle can be a mere contact. Energies count from the surface before the step, with any arriving gas far away. An imaginary wavenumber is from DFT's curvature along a direction that the optimiser's model gave, so its size is a lower limit. Atoms' moments are Hirshfeld's. Where a molecule has no bound empty level, its LUMO is a state of its box. A d band's centre is taken from 10 eV below the Fermi level to 5 eV above. The dipole is the whole cell's, and is positive where its positive end is on top.", "in_order": [{"state": "the surface before the step", "is": "a minimum", "energy_eV": 0.0, "lengths_Å": {"Ru65–F68": 5.14, "Ru51–F68": 2.15, "Ru52–F68": 3.1}, "bonded_neighbours_Å": {"Ru51": "F68 2.15, 9 Ru at 2.58 to 2.73", "Ru52": "F69 2.24, 9 Ru at 2.55 to 2.74", "Ru65": "O66 2.00, O67 2.00, Ru59 2.26, Ru55 2.49, Ru60 2.49", "F68": "Ru63 2.13, Ru51 2.15"}, "bader_charges_e": {"Ru51": 0.2, "Ru52": 0.18, "Ru65": 0.61, "F68": -0.65}, "work_function_eV": 5.53, "d_band_centres_from_the_fermi_level_eV": {"Ru51": -1.76, "Ru52": -1.76, "Ru65": -1.76}, "dipole_e_Å": -0.23}, {"state": "the path's start", "is": "a minimum", "energy_eV": 0.07, "lengths_Å": {"Ru65–F68": 5.11, "Ru51–F68": 2.14, "Ru52–F68": 2.8}, "other_bonds_since_the_reactants": "Ru53–F70, Ru56–O66, Ru59–O67 and Ru64–F69 formed, and Ru52–F69, Ru53–F69, Ru55–O67 and Ru64–O66 parted"}, {"state": "the saddle", "is": "a saddle", "energy_eV": 0.36, "lengths_Å": {"Ru65–F68": 3.03, "Ru51–F68": 2.04, "Ru52–F68": 3.91}, "angles_deg": {"Ru51–F68–Ru65": 111, "Ru52–F68–Ru65": 108}, "imaginary_wavenumber_per_cm": 71, "bonded_neighbours_Å": {"Ru51": "F68 2.04, 9 Ru at 2.52 to 2.73", "Ru52": "9 Ru at 2.54 to 2.73", "Ru65": "O66 1.99, O67 1.99, Ru55 2.29, Ru60 2.47, Ru59 2.48", "F68": "Ru51 2.04"}, "bader_charges_e": {"Ru51": 0.25, "Ru52": 0.03, "Ru65": 0.68, "F68": -0.66}, "moments_muB": {"cell": 0.39, "Ru51": -0.03, "Ru52": -0.02, "Ru65": 0.49, "F68": 0.0}, "work_function_eV": 5.59, "dipole_e_Å": -0.26, "other_bonds_since_the_reactants": "Ru53–F70, Ru56–O66, Ru59–O67 and Ru64–F69 formed, and Ru52–F69, Ru53–F69, Ru55–O67, Ru63–F68 and Ru64–O66 parted"}, {"state": "intermediate 1", "is": "a minimum", "energy_eV": 0.35, "lengths_Å": {"Ru65–F68": 2.91, "Ru51–F68": 2.1, "Ru52–F68": 4.05}, "other_bonds_since_the_reactants": "Ru53–F70, Ru55–F68, Ru56–O66, Ru59–O67 and Ru64–F69 formed, and Ru52–F69, Ru53–F69, Ru55–O67, Ru63–F68 and Ru64–O66 parted"}, {"state": "the path's end", "is": "a minimum", "energy_eV": 0.48, "lengths_Å": {"Ru65–F68": 2.22, "Ru51–F68": 2.81, "Ru52–F68": 4.62}, "bonded_neighbours_Å": {"Ru51": "9 Ru at 2.52 to 2.77", "Ru52": "9 Ru at 2.54 to 2.72", "Ru65": "O67 2.00, O66 2.00, F68 2.22, Ru55 2.34, Ru60 2.44, Ru59 2.45", "F68": "Ru55 2.10, Ru65 2.22"}, "bader_charges_e": {"Ru51": 0.05, "Ru52": 0.01, "Ru65": 0.82, "F68": -0.66}, "moments_muB": {"cell": 0.57, "Ru51": -0.01, "Ru52": -0.03, "Ru65": 0.59, "F68": 0.02}, "work_function_eV": 5.63, "dipole_e_Å": -0.28, "other_bonds_since_the_reactants": "Ru53–F70, Ru55–F68, Ru56–O66, Ru59–O67 and Ru64–F69 formed, and Ru52–F69, Ru53–F69, Ru55–O67, Ru63–F68 and Ru64–O66 parted"}, {"state": "the surface after the step", "is": "a minimum", "bonded_neighbours_Å": {"Ru51": "F71 2.27, 9 Ru at 2.57 to 2.74", "Ru52": "9 Ru at 2.54 to 2.72"}, "bader_charges_e": {"Ru51": 0.13, "Ru52": -0.03}, "work_function_eV": 5.48, "dipole_e_Å": -0.19}, {"state": "the leaving gas", "is": "a molecule of RuO₂F", "lengths_Å": {"Ru65–F68": 1.85}, "bonded_neighbours_Å": {"Ru65": "O67 1.66, O66 1.66, F68 1.85", "F68": "Ru65 1.85"}, "bader_charges_e": {"Ru65": 1.81, "F68": -0.56}, "moments_muB": {"molecule": 1.0, "Ru65": 0.74, "F68": 0.12}, "homo_lumo_gap_eV": {"r²SCAN+rVV10": 1.49}}]}, "structures": {"about": "Positions in Å of the reacting groups and the atoms that hold them, with the vacuum along +z. The minima and saddles are r²SCAN+rVV10's. The slab is periodic in its plane, so two bonded atoms may be printed a cell apart.", "the path's start": "Ru51 -1.40 5.46 12.32; Ru52 -2.67 7.78 12.26; Ru54 2.71 3.16 12.37; Ru55 1.12 5.33 12.31; Ru56 0.05 7.78 12.37; Ru59 4.14 5.40 12.43; Ru60 2.69 7.88 12.43; Ru63 6.75 5.46 12.32; Ru65 2.38 6.04 14.06; O66 1.40 7.79 13.97; O67 3.40 4.33 13.97; F68 -2.71 5.59 14.00", "the saddle": "Ru51 -1.35 5.45 12.31; Ru52 -2.67 7.76 12.28; Ru54 2.72 3.17 12.37; Ru55 1.17 5.37 12.29; Ru56 0.05 7.79 12.36; Ru59 4.16 5.40 12.45; Ru60 2.69 7.90 12.43; Ru63 6.73 5.46 12.30; Ru65 2.42 6.07 14.07; O66 1.41 7.79 13.97; O67 3.39 4.33 13.98; F68 -0.45 5.10 14.10", "the path's end": "Ru51 -1.41 5.48 12.29; Ru52 -2.66 7.76 12.28; Ru54 2.72 3.17 12.36; Ru55 1.12 5.32 12.31; Ru56 0.03 7.77 12.37; Ru59 4.14 5.42 12.45; Ru60 2.71 7.88 12.43; Ru63 6.71 5.46 12.30; Ru65 2.44 6.11 14.07; O66 1.40 7.81 13.94; O67 3.38 4.35 13.96; F68 0.50 5.06 14.30"}, "notes_on_the_results": {"doubts": ["Another proposed path, which might be lower, came to nothing in DFT. The saddles that were found don't join the two ends.", "The single point of the saddle has a force of 0.19 eV/Å, where the run that made its structure had 0.01. That run had no spin, and the single point has moments.", "The single point of intermediate 1 has a force of 0.27 eV/Å, where the run that made its structure had 0.01. That run had no spin, and the single point has moments.", "The single point of the path's end has a force of 0.20 eV/Å, where the run that made its structure had 0.02. That run had no spin, and the single point has moments."]}, "run_times": ["search for an adatom's site with the learned potential PET-MAD and D3(BJ), 2 runs (71 atoms): 646 to 816 s each on 16 vCPUs (AMD EPYC).", "r²SCAN+rVV10 relaxation, with the learned potential PET-MAD choosing the steps, 11 runs (67 to 71 atoms): 140 to 1,187 s each on 16 vCPUs (AMD EPYC, AMD EPYC 9755, Intel Xeon).", "r²SCAN+rVV10 single point, with a search for lower electronic states, 15 runs (67 to 71 atoms): 806 to 2,398 s each on 16 vCPUs (AMD EPYC, AMD EPYC 9755, Intel Xeon, Intel Xeon 6975P-C).", "r²SCAN+rVV10 relaxations of a molecule in the DFT code, from several shapes and spins (4 atoms): 1,030 s on 8 vCPUs (AMD EPYC).", "starts for a second search with the learned potential PET-MAD and D3(BJ), 2 runs (71 atoms): 288 to 385 s each on 8 vCPUs (AMD EPYC).", "searches for saddles and their ends with a learned potential, and not DFT, 2 runs (71 atoms): 76 to 135 s each on one shared H100.", "single points on a second search's paths with the learned potential PET-MAD and D3(BJ), 2 runs (71 atoms): 71 to 82 s each on 4 vCPUs (AMD EPYC, Intel Xeon).", "search for the step's paths with the learned potential PET-MAD and D3(BJ), 2 runs (71 atoms): 1,647 to 1,734 s each on 16 vCPUs (AMD EPYC).", "r²SCAN+rVV10 search for saddles and their ends in the DFT code, with the learned potential PET-MAD choosing the steps (71 atoms): 24,083 s on 16 vCPUs (AMD EPYC).", "relaxations with the learned potential PET-MAD and D3(BJ) (67 atoms): 352 s on 8 vCPUs (AMD EPYC).", "r²SCAN+rVV10 relaxation of a molecule in the DFT code, with the learned potential PET-MAD choosing the steps, 2 runs (4 atoms): 86 to 177 s each on 8 vCPUs (Intel Xeon).", "r²SCAN+rVV10 single point of a molecule in the DFT code, with a search for lower electronic states, 2 runs (4 atoms): 32 to 40 s each on 8 vCPUs (AMD EPYC, Intel Xeon).", "rev-vdW-DF2 single point of a molecule in the DFT code, with a search for lower electronic states (4 atoms): 41 s on 8 vCPUs (Intel Xeon).", "RPBE single point of a molecule in the DFT code, with a search for lower electronic states (4 atoms): 25 s on 8 vCPUs (Intel Xeon).", "rev-vdW-DF2 single point, with a search for lower electronic states, 2 runs (71 atoms): 463 to 717 s each on 16 vCPUs (AMD EPYC 9755, Intel Xeon).", "RPBE single point, with a search for lower electronic states, 2 runs (71 atoms): 351 to 734 s each on 16 vCPUs (AMD EPYC 9755, Intel Xeon).", "rev-vdW-DF2 single points on 3 structures in the DFT code, with a search for lower electronic states (71 atoms): 1,588 s on 16 vCPUs (AMD EPYC 9755).", "RPBE single points on 3 structures in the DFT code, with a search for lower electronic states (71 atoms): 1,359 s on 16 vCPUs (AMD EPYC 9755).", "r²SCAN+rVV10 force constants by finite differences in the DFT code, 4 runs (67 to 71 atoms): 998 to 3,886 s each on 16 vCPUs (AMD EPYC, AMD EPYC 9755).", "r²SCAN+rVV10 force constants by finite differences in the DFT code (4 atoms): 424 s on 8 vCPUs (Intel Xeon)."]}